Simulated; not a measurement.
{"film": "amorphous Ga–Zn oxide (Ga:Zn = 1:2)", "defect": "none", "method": "Plane-wave PAW DFT in VASP 6.6.1, with the potentials In_d, Ga_d_GW, Zn, O and H, at 450 eV, in a periodic amorphous cell of about 72 metal atoms, made self-consistent at the one k-point (¼, ¼, ¼). Each run begins with a rough one in PBEsol, which in a charged cell gives a BRMIX warning, as it starts from neutral atoms. Every run is a single point at a structure that r²SCAN relaxed in our DFT code, in a cell that a learned potential had quenched. r²SCAN and LAK are meta-GGAs, and HSE06 is a screened hybrid. A quadrupole coupling, as NMR sees it, is C_Q = eQV_zz/h, where V_zz is the largest principal value in size of the electric field gradient at the nucleus, with the atoms at rest and no spin. η is that tensor's asymmetry, from 0 to 1, and near 1 the sign of C_Q means little. Q is 2.85783 for ²H, −25.58 for ¹⁷O, 772 for ¹¹⁵In, 107 for ⁷¹Ga and 122 for ⁶⁷Zn, in mb (Pyykkö, Mol. Phys. 116, 1328, 2018), the last good to 8%. The cores are frozen, so their polarisation is left out. Semicore r²SCAN frees the s and p shells under the metals' d shells, with their _sv_GW potentials at 520 eV. In, Ga and Zn count as bonded to O within 2.65, 2.35 and 2.5 Å, and to H within 2.45, 2.2 and 2.25, and H to O within 1.3.", "film's_making": "The film is modelled by 7 cubic, periodic and stoichiometric cells of 156 atoms, with no surface and no hydrogen of their own. A learned potential cooled each from a melt, at 30 K/ps from 1,900 to 700 K, at no pressure. Most compositions were cooled more slowly, but those like this one then tend to crystallise. 1 more of this film's cells was dropped for beginning to crystallise. r²SCAN relaxed the cells to zero pressure, though a cube keeps a shear stress of about 1 GPa, and aged them: it put a vacancy (neutral, and +2) or a proton at each O, or a hydride beside each metal atom, relaxed, undid that and relaxed again, and kept any form that was over 0.04 eV lower with no O–O or metal–metal bond. A wider search can still find lower ones. A sputtered or ALD film isn't made so, and its structure may differ.", "known_errors": "Against PySCF's r²SCAN with all electrons in 11 small molecules, the gradients at In, Ga and Zn were on average 10 to 12% too small with the usual potentials, and 2 to 4% with semicore ones, which free the next s and p shells. With either they were about 4% too small at O, and 3% too large at H. In four cells of amorphous InGaZnO₄, semicore potentials raised In's by 10%, Ga's by 9% and Zn's by 4%. No value here is corrected for that. In five defects' cells with the usual potentials, a cutoff of 600 eV or four k-points moved an element's in r²SCAN by under 1% on average. No larger cell was tried, and no second code has repeated a film.", "lab_check": "Against seven measured couplings of Zn, Ga and O in crystalline oxides and hydroxides, r²SCAN's median miss was 20%, which misses our bar of 15%, LAK's 20% and HSE06's 18%. r²SCAN's were 20 to 26% too small at three Ga, 43% at the one Zn, and up to 17% too large at three O. With semicore potentials, which we tried afterwards, its median miss was 18%. We found none at In or H, or in a film.", "series": "Quadrupole couplings: perfect cells of amorphous Ga–Zn oxide (Ga:Zn = 1:2)", "cell": {"name": "cell 2", "atoms": "Ga24 Zn48 O84", "side_Å": 12.45, "film's_density_g/cm³": 5.14}, "⁷¹Ga": {"columns": "the atom (and its neighbours), its shortest and longest bonds in Å, C_Q in MHz in r²SCAN, LAK, HSE06 and semicore r²SCAN, and η in r²SCAN", "rows": ["0 (5 O) 1.92 2.17 -9.8 -10.0 -10.4 -10.9 0.29", "1 (4 O) 1.82 1.88 7.6 7.6 7.9 8.8 0.62", "2 (4 O) 1.78 1.88 26.5 26.5 27.5 28.8 0.63", "3 (4 O) 1.81 1.99 27.8 27.9 28.7 29.9 0.47", "4 (4 O) 1.83 1.88 13.1 13.1 13.8 14.3 0.95", "5 (4 O) 1.82 1.88 18.8 18.7 19.4 21.0 0.27", "6 (4 O) 1.79 1.92 19.3 19.4 20.2 20.7 0.59", "7 (4 O) 1.80 1.87 -9.3 -9.3 -9.8 -10.1 0.49", "8 (4 O) 1.80 1.87 -17.5 -17.6 -18.4 -18.5 0.40", "9 (4 O) 1.80 1.90 13.9 14.0 14.9 15.3 0.93", "10 (4 O) 1.83 1.88 19.9 20.0 20.7 22.0 0.68", "11 (4 O) 1.82 1.89 -10.9 -10.9 -11.4 -12.3 0.59", "12 (4 O) 1.80 1.91 -18.9 -19.0 -19.8 -20.9 0.83", "13 (4 O) 1.80 1.87 17.2 17.3 17.9 19.3 0.95", "14 (4 O) 1.80 1.88 -14.9 -15.0 -15.9 -16.5 0.69", "15 (4 O) 1.81 1.92 21.8 21.9 22.5 24.5 0.19", "16 (4 O) 1.78 1.97 27.0 27.3 28.0 29.4 0.95", "17 (4 O) 1.81 1.89 -7.8 -7.7 -8.2 -8.3 0.61", "18 (4 O) 1.83 1.88 -10.7 -10.6 -11.2 -11.9 0.33", "19 (4 O) 1.82 1.86 7.6 7.6 7.9 8.2 0.40", "20 (5 O) 1.81 2.15 27.8 28.0 28.8 30.3 0.98", "21 (4 O) 1.82 1.91 22.8 22.9 23.6 25.2 0.70", "22 (4 O) 1.79 1.93 -20.6 -20.7 -21.7 -22.9 0.80", "23 (4 O) 1.79 1.86 -11.7 -11.7 -12.3 -13.0 0.26"], "mean_size_of_C_Q_MHz": {"all": {"r²SCAN": 16.8, "LAK": 16.9, "HSE06": 17.5, "semicore r²SCAN": 18.5}, "the 22 with 4 O": {"r²SCAN": 16.6, "LAK": 16.7, "HSE06": 17.3, "semicore r²SCAN": 18.3}}}, "⁶⁷Zn": {"columns": "the atom (and its neighbours), its shortest and longest bonds in Å, C_Q in MHz in r²SCAN, LAK, HSE06 and semicore r²SCAN, and η in r²SCAN", "rows": ["24 (4 O) 1.89 2.09 -25.7 -26.0 -26.7 -26.1 0.89", "25 (4 O) 1.89 2.24 32.3 33.0 32.7 34.6 0.36", "26 (4 O) 1.94 2.02 -18.5 -18.8 -19.3 -19.5 0.42", "27 (5 O) 2.00 2.17 26.2 27.0 26.4 27.4 0.08", "28 (4 O) 1.94 2.02 20.2 20.6 20.5 20.9 0.44", "29 (4 O) 1.95 2.02 7.0 7.2 7.3 8.1 0.67", "30 (4 O) 1.88 1.99 26.9 27.3 27.4 27.5 0.67", "31 (4 O) 1.90 2.09 22.4 22.7 22.9 23.1 0.67", "32 (4 O) 1.93 2.01 26.4 26.9 26.7 27.8 0.28", "33 (4 O) 1.98 2.01 -15.3 -15.7 -16.0 -16.0 0.41", "34 (4 O) 1.88 2.17 26.7 27.2 27.2 28.0 0.69", "35 (4 O) 1.94 2.02 -5.9 -5.9 -6.1 -6.0 0.11", "36 (4 O) 1.90 2.15 27.5 28.0 28.0 28.1 0.66", "37 (5 O) 1.94 2.15 -15.7 -16.0 -16.1 -16.7 0.55", "38 (4 O) 1.92 2.04 18.9 19.3 19.3 19.7 0.56", "39 (5 O) 1.92 2.30 15.3 15.6 15.9 15.0 0.90", "40 (4 O) 1.89 2.07 21.9 22.1 22.5 23.1 0.94", "41 (4 O) 1.92 2.10 17.5 18.0 18.0 18.3 0.43", "42 (4 O) 1.87 2.00 -16.9 -17.1 -17.6 -17.3 0.25", "43 (5 O) 1.95 2.38 22.9 23.4 23.2 23.0 0.31", "44 (4 O) 1.93 2.20 29.9 30.6 30.2 31.7 0.60", "45 (4 O) 1.93 2.11 21.7 22.2 22.2 22.1 0.38", "46 (4 O) 1.91 2.07 -20.4 -20.6 -21.2 -20.5 0.73", "47 (4 O) 1.88 2.04 30.5 31.0 31.0 32.1 0.56", "48 (4 O) 1.92 2.00 16.8 17.1 17.0 16.9 0.75", "49 (4 O) 1.92 2.05 -19.9 -20.2 -20.8 -21.1 0.67", "50 (4 O) 1.90 2.21 26.8 27.1 27.4 27.6 0.76", "51 (4 O) 1.89 2.21 37.3 37.8 37.6 38.7 0.30", "52 (4 O) 1.93 2.18 24.8 25.3 25.5 25.4 0.39", "53 (4 O) 1.92 2.05 8.9 9.1 9.1 9.5 0.89", "54 (4 O) 1.92 2.09 22.2 22.6 22.6 23.1 0.74", "55 (4 O) 1.96 2.03 -14.2 -14.5 -14.7 -15.1 0.66", "56 (4 O) 1.91 2.12 29.5 30.1 30.0 29.8 0.50", "57 (4 O) 1.91 2.00 -16.6 -16.9 -17.4 -16.9 0.62", "58 (4 O) 1.92 2.06 22.1 22.5 22.5 -23.3 0.96", "59 (4 O) 1.94 1.98 -22.0 -22.2 -23.6 -23.4 0.59", "60 (4 O) 1.93 2.19 20.3 20.8 20.7 20.7 0.16", "61 (4 O) 1.94 2.47 38.9 39.8 39.5 41.4 0.68", "62 (5 O) 1.97 2.45 27.9 28.6 28.5 29.5 0.52", "63 (4 O) 1.94 2.14 25.6 26.3 26.1 26.5 0.34", "64 (4 O) 1.94 2.00 13.1 13.3 13.3 13.2 0.64", "65 (4 O) 1.97 2.06 16.6 16.9 17.1 17.3 0.85", "66 (4 O) 1.93 2.04 -10.7 -10.9 -11.1 -11.3 0.23", "67 (4 O) 1.94 2.13 31.4 32.1 31.6 32.8 0.25", "68 (4 O) 1.91 2.10 -22.1 -22.4 -22.9 22.8 0.99", "69 (4 O) 1.90 2.25 -26.2 -26.4 -27.0 -27.7 0.87", "70 (4 O) 1.90 2.03 20.2 20.4 20.6 20.3 0.78", "71 (4 O) 1.91 2.05 -23.0 -23.2 -24.1 -24.8 0.27"], "mean_size_of_C_Q_MHz": {"all": {"r²SCAN": 21.9, "LAK": 22.3, "HSE06": 22.4, "semicore r²SCAN": 22.8}, "the 43 with 4 O": {"r²SCAN": 21.9, "LAK": 22.3, "HSE06": 22.4, "semicore r²SCAN": 22.8}, "the 5 with 5 O": {"r²SCAN": 21.6, "LAK": 22.1, "HSE06": 22.0, "semicore r²SCAN": 22.3}}}, "¹⁷O": {"columns": "the atom (and its neighbours), its shortest and longest bonds in Å, C_Q in MHz in r²SCAN, LAK, HSE06 and semicore r²SCAN, and η in r²SCAN", "rows": ["72 (GaZn2) 1.83 2.00 5.16 4.76 5.40 5.16 0.23", "73 (Ga2Zn) 1.83 1.97 3.94 3.64 4.14 3.96 0.66", "74 (Zn4) 1.92 2.00 2.05 2.00 2.14 2.06 0.06", "75 (Ga2Zn2) 1.86 2.15 3.51 3.33 3.63 3.52 0.14", "76 (GaZn2) 1.81 1.92 5.16 4.80 5.35 5.17 0.17", "77 (Zn4) 1.94 2.06 -2.30 -2.19 -2.37 -2.29 0.52", "78 (GaZn3) 1.84 2.14 -3.37 -3.21 -3.47 -3.37 0.90", "79 (GaZn2) 1.78 1.96 5.51 5.21 5.67 5.51 0.40", "80 (GaZn3) 1.84 2.30 -2.63 -2.53 -2.74 -2.64 0.61", "81 (Ga2Zn2) 1.87 2.01 2.44 2.41 2.48 2.44 0.47", "82 (GaZn3) 1.87 2.09 -3.20 -3.08 -3.32 -3.21 0.50", "83 (GaZn2) 1.82 1.93 4.44 -4.17 4.63 4.44 0.97", "84 (Ga2Zn2) 1.85 2.17 -2.75 -2.61 -2.90 -2.76 0.69", "85 (GaZn3) 1.87 2.47 -3.54 -3.40 -3.67 -3.54 0.74", "86 (GaZn3) 1.87 2.01 1.31 1.12 1.39 1.32 0.46", "87 (GaZn2) 1.82 1.92 5.55 5.25 5.69 5.55 0.97", "88 (GaZn2) 1.86 2.00 4.58 4.25 4.75 4.59 0.90", "89 (Ga2Zn) 1.82 2.05 5.07 4.71 5.25 5.08 0.94", "90 (GaZn2) 1.79 2.01 4.95 4.65 5.07 4.96 0.66", "91 (Ga2Zn) 1.82 1.92 5.37 4.94 5.59 5.39 0.03", "92 (Ga2Zn) 1.83 1.96 5.82 5.34 6.04 5.83 0.33", "93 (GaZn2) 1.79 1.97 4.08 3.78 4.24 4.09 0.45", "94 (GaZn3) 1.93 2.15 1.48 1.34 1.58 1.48 0.60", "95 (GaZn2) 1.81 1.95 4.42 4.11 4.59 4.43 0.26", "96 (GaZn3) 1.88 2.06 -2.43 -2.36 -2.54 -2.44 0.96", "97 (Ga3) 1.84 1.90 4.72 4.40 4.89 4.74 0.32", "98 (Ga2Zn) 1.88 2.03 5.77 5.42 5.99 5.78 0.48", "99 (Ga2Zn) 1.85 2.01 4.95 4.63 5.14 4.96 0.54", "100 (GaZn3) 1.86 2.16 1.99 1.87 2.10 2.00 0.52", "101 (GaZn2) 1.82 1.90 5.08 4.67 5.26 5.09 0.25", "102 (Zn4) 1.95 2.09 -1.84 -1.84 -1.84 -1.83 0.49", "103 (GaZn3) 1.88 2.07 3.34 3.19 3.45 3.34 0.23", "104 (Ga2Zn2) 1.88 2.09 -1.78 -1.66 -1.92 -1.80 0.67", "105 (Zn4) 1.93 2.02 -2.51 -2.43 -2.57 -2.50 0.76", "106 (GaZn3) 1.92 2.04 2.08 1.85 2.22 2.08 0.19", "107 (GaZn3) 1.85 2.06 -3.74 -3.65 -3.84 -3.74 0.85", "108 (Ga2Zn2) 1.87 2.18 3.37 3.22 3.49 3.37 0.80", "109 (GaZn2) 1.86 1.93 3.76 3.50 3.90 3.77 0.58", "110 (GaZn3) 1.86 2.21 1.82 1.77 1.86 1.81 0.84", "111 (Ga2Zn) 1.87 2.04 5.26 4.89 5.45 5.27 0.21", "112 (Ga2Zn) 1.85 2.05 5.56 5.18 5.76 5.56 0.36", "113 (Ga2Zn2) 1.89 2.25 -3.34 -3.21 -3.46 -3.35 0.95", "114 (GaZn2) 1.84 1.96 2.80 2.63 2.91 2.80 0.74", "115 (Ga3Zn) 1.88 2.10 2.15 2.07 2.23 2.17 0.66", "116 (GaZn3) 1.84 2.12 -4.27 -4.13 -4.39 -4.27 0.32", "117 (Zn4) 1.94 2.19 2.94 2.81 3.02 2.92 0.90", "118 (GaZn2) 1.80 2.02 5.03 4.71 5.19 5.02 0.35", "119 (Ga2Zn) 1.82 1.95 5.01 4.63 5.22 5.02 0.69", "120 (GaZn3) 1.87 2.11 -2.30 -2.17 -2.42 -2.31 0.52", "121 (Zn4) 1.91 2.03 1.28 1.23 1.30 1.28 0.87", "122 (GaZn2) 1.79 1.93 4.66 4.38 4.81 4.67 0.45", "123 (Zn4) 1.91 2.15 3.81 3.59 3.94 3.80 0.30", "124 (GaZn2) 1.85 1.98 4.84 4.48 5.00 4.84 0.33", "125 (Ga2Zn2) 1.87 2.38 3.75 3.58 3.87 3.75 0.34", "126 (Ga2Zn2) 1.87 2.21 1.53 1.42 1.64 1.55 0.85", "127 (GaZn2) 1.84 1.94 5.92 5.55 6.09 5.93 0.65", "128 (Ga2Zn) 1.82 1.94 4.56 4.26 4.73 4.57 0.66", "129 (GaZn2) 1.82 1.98 4.60 4.26 4.81 4.61 0.24", "130 (GaZn3) 1.83 2.13 3.74 3.53 3.85 3.74 0.37", "131 (Ga2Zn) 1.83 1.99 4.34 4.03 4.55 4.35 0.40", "132 (GaZn3) 1.85 2.26 2.23 2.18 2.30 2.24 0.78", "133 (Ga2Zn2) 1.87 2.17 -2.60 -2.47 -2.71 -2.61 0.74", "134 (Zn4) 1.95 2.02 3.98 3.72 4.10 3.97 0.44", "135 (Zn4) 1.94 2.03 -1.97 -1.93 -1.96 -1.96 0.74", "136 (GaZn2) 1.83 2.01 3.92 3.70 4.06 3.92 0.76", "137 (Zn4) 1.94 2.00 1.88 1.79 1.91 1.88 0.68", "138 (GaZn2) 1.88 1.99 5.01 4.72 5.16 5.00 0.78", "139 (GaZn3) 1.84 2.45 -3.93 -3.76 -4.07 -3.94 0.09", "140 (GaZn2) 1.80 1.93 4.10 3.73 4.27 4.10 0.56", "141 (Ga2) 1.80 1.81 -4.66 -4.33 -4.90 -4.69 0.91", "142 (GaZn2) 1.80 1.94 4.99 4.64 5.16 4.99 0.56", "143 (GaZn3) 1.85 2.17 2.40 2.27 2.48 2.39 0.71", "144 (Zn4) 1.94 2.00 -2.23 -2.15 -2.27 -2.22 0.20", "145 (GaZn2) 1.78 1.93 5.13 4.78 5.31 5.13 0.65", "146 (GaZn2) 1.92 1.94 5.04 4.75 5.18 5.03 0.89", "147 (Ga2Zn) 1.81 1.98 5.39 5.06 5.59 5.40 0.49", "148 (GaZn2) 1.80 1.96 5.68 5.33 5.85 5.68 0.66", "149 (GaZn2) 1.81 1.99 -2.97 -2.82 -3.11 -2.98 0.96", "150 (GaZn2) 1.80 1.94 5.29 4.91 5.44 5.29 0.30", "151 (Zn4) 1.95 1.99 1.69 1.67 1.70 1.68 0.83", "152 (GaZn3) 1.90 2.24 -2.61 -2.44 -2.74 -2.63 0.57", "153 (GaZn3) 1.88 2.05 2.26 2.25 -2.33 2.26 0.97", "154 (GaZn3) 1.94 2.11 2.76 2.65 2.80 2.77 0.64", "155 (GaZn3) 1.86 2.20 -2.53 -2.39 -2.66 -2.54 0.65"], "mean_size_of_C_Q_MHz": {"all": {"r²SCAN": 3.68, "LAK": 3.46, "HSE06": 3.81, "semicore r²SCAN": 3.68}, "the 39 with 3 metals": {"r²SCAN": 4.83, "LAK": 4.5, "HSE06": 5.01, "semicore r²SCAN": 4.84}, "the 44 with 4 metals": {"r²SCAN": 2.63, "LAK": 2.51, "HSE06": 2.72, "semicore r²SCAN": 2.63}}}, "run_times": ["r²SCAN ground state, with core levels and field gradients, in VASP (156 atoms): 499 s on 16 vCPUs (Intel Xeon).", "LAK ground state, with core levels and field gradients, in VASP (156 atoms): 324 s on 16 vCPUs (Intel Xeon).", "HSE06 ground state, with core levels and field gradients, in VASP (156 atoms): 3,080 s on 16 vCPUs (Intel Xeon).", "semicore r²SCAN ground state, with core levels and field gradients, in VASP (156 atoms): 2,767 s on 16 vCPUs (AMD EPYC)."]}